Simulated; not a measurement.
{"formula": "FeTe2O5Br", "space_group": "P2_1/c", "property": "sound speeds, the Debye temperature, and rough estimates of the thermal conductivity", "method": {"name": "Christoffel's equation for sound, starting from the crystal as relaxed in PBE+U (U = 3.5 eV on Fe)", "program": "dft", "run_in": "PBE+U", "by_quantity": ["Debye temperature, longitudinal speed of sound, transverse speed of sound: PBE+U, from the elastic constants"], "in_general": "The elastic constants, from strained cells in the ground state's own method, give the speeds and the Debye temperature. Cahill's model gives the conductivity of a glass, and Slack's formula a rough one for the crystal, with no scattering calculated and the anharmonicity guessed from Poisson's ratio. In our test on 51 measured crystals, with r²SCAN's elastic constants, Slack's was typically off by a factor of 2.6, either way. The ground state's own program gives the stresses. Our own scripts fit the elastic constants to them, and apply the published formulas."}, "caution": "Some of these results are doubtful; see the notes after them.", "values": {"longitudinal_sound_speed_of_a_polycrystal_in_km/s": 3.12, "shear_sound_speed_of_a_polycrystal_in_km/s": 1.72, "Debye_mean_of_the_sound_speeds_in_km/s": 1.84, "highest_sound_speed_in_any_direction_in_km/s": 4.2, "lowest_sound_speed_in_any_direction_in_km/s": 1.12, "acoustic_impedance_of_a_polycrystal_in_MRayl": 15.2, "Debye_temperature_from_the_elastic_constants_in_K": 210, "least_lattice_thermal_conductivity_at_300_K_by_Cahill's_model_in_W/(m_K)": 0.52, "lattice_thermal_conductivity_at_300_K_by_Slack's_formula_in_W/(m_K)": 0.3}, "structure": {"cell": {"a": 13.668, "b": 6.707, "c": 14.687, "beta": 108.23}, "sites": [["Fe", "4e", 0.0615, 0.2038, 0.1454], ["Fe", "4e", 0.1177, 0.0026, 0.4768], ["Te", "4e", 0.1098, 0.6866, 0.2122], ["Te", "4e", 0.1942, 0.518, 0.5202], ["Te", "4e", 0.277, 0.2129, 0.36], ["Te", "4e", 0.364, 0.0271, 0.6351], ["Br", "4e", 0.3842, 0.6316, 0.778], ["Br", "4e", 0.4354, 0.7281, 0.0417], ["O", "4e", 0.008, 0.2368, 0.2518], ["O", "4e", 0.0365, 0.5101, 0.1039], ["O", "4e", 0.0879, 0.7039, 0.4504], ["O", "4e", 0.0981, 0.5774, 0.6367], ["O", "4e", 0.1116, 0.2151, 0.0216], ["O", "4e", 0.1859, 0.0178, 0.3806], ["O", "4e", 0.206, 0.2255, 0.7285], ["O", "4e", 0.2078, 0.0489, 0.8938], ["O", "4e", 0.2292, 0.5917, 0.0905], ["O", "4e", 0.3368, 0.2335, 0.5451]], "relaxed_in": "PBE+U (U = 3.5 eV on Fe)", "starting_structure": "a measured one from the Crystallography Open Database"}, "notes_on_the_results": {"notes": ["Sound, from the elastic constants by the DFT code's PBE+U: in a polycrystal 3.12 km/s lengthwise and 1.72 in shear, from a bulk modulus of 28.3 GPa, a shear modulus of 14.4 GPa and a density of 4.89 g/cm³. Its acoustic impedance is 15.2 MRayl.", "The three waves' speeds in km/s are 2.98, 1.43 and 1.35 along a; 4.20, 2.16 and 1.33 along b; 3.23, 2.16 and 1.14 along c. Over all directions they range from 1.12 to 4.20.", "Debye temperature: 210 K, from a mean speed of 1.84 km/s, which is over the single crystal's directions and weights the slowest waves most.", "Cahill's model gives 0.52 W/(m K) at 300 K for the conductivity that its lattice would have as a glass, which is roughly the least that it could have.", "Slack's formula gives 0.27 W/(m K) at 300 K, for 72 atoms in the primitive cell and a Grüneisen parameter of 1.67, which is only guessed from Poisson's ratio, 0.28. No scattering of phonons was calculated. That is under the value for a glass, so one of the two estimates has failed here.", "PBE+U has no long-range dispersion forces, so any speed that rests on contacts between neutral layers, chains or molecules is unsure."], "on_the_method": {"caveats": ["PBE+U has no long-range dispersion forces, so any speed that rests on contacts between neutral layers, chains or molecules is unsure."]}}, "run_times": {"this_calculation": ["PBE+U relaxation in a fixed cell for the elastic constants, 9 runs (144 atoms, 12 k-points, spin-polarised): from 5.2 min (4 steps) to 28 min (9 steps) on 16 vCPUs, summing to 1.9 h."]}}